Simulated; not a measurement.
{"title": "Next cycle's ligand exchange, on β-Si₃N₄(0001) with 6.0 NH₂ and 6.0 NH per nm²: first SiCl₄ binds at N–H and loses Cl as HCl; then NH₃ replaces the grafted group's Cl with NH₂, releasing HCl (three times); and in this step BCl₃ binds at the grafted group's N–H and loses Cl as HCl", "sort": "next cycle's ligand exchange", "process": "Steps of this sort occur in a precursor's half-cycle of atomic layer deposition. These molecules and this surface are one of many combinations that were calculated for comparison, and need not be a working process.", "equation": "Si–N–H* + BCl₃ → Si–N–BCl₂* + HCl", "notation": "A star marks what is bound to the surface. The atoms before a grafted atom count the surface's hydrogens that its ligands have taken, and it may be bonded to more.", "surface": "β-Si₃N₄(0001) with 6.0 NH₂ and 6.0 NH per nm², carrying the product of N–H* + SiCl₄ → N–SiCl₃* + HCl, and then of N–SiCl₃* + NH₃ → N–SiCl₂(NH₂)* + HCl, and then of N–SiCl₂(NH₂)* + NH₃ → N–SiCl(NH₂)₂* + HCl, and then of N–SiCl(NH₂)₂* + NH₃ → N–Si(NH₂)₃* + HCl. Its Si atom is bonded to one NH of the face's own", "molecules": ["SiCl₄, silicon tetrachloride", "NH₃, ammonia", "BCl₃, boron trichloride", "HCl, hydrogen chloride"], "series": [{"series": "on β-Si₃N₄(0001) with 6.0 NH₂ and 6.0 NH per nm²: first SiCl₄ binds at N–H and loses Cl as HCl; then NH₃ replaces the grafted group's Cl with NH₂, releasing HCl (three times); and in this step MCl₃ binds at the grafted group's N–H and loses Cl as HCl", "what_changes": "the central atom M", "here": "B"}, {"series": "on β-Si₃N₄(0001) with 6.0 NH₂ and 6.0 NH per nm², at a grafted M–NH₂: BCl₃ binds at N–H and loses Cl as HCl", "what_changes": "the hydroxide or amide that is grafted beneath", "here": "Si(NH₂)₃"}], "method": {"slab": "The slab was cut from the bulk crystal, with five atomic planes. Its lowest layers are held at the bulk's places, and their cut bonds are capped with H. Its top was annealed with the learned potential PET-MAD-S 1.6, and r²SCAN+rVV10 then chose among several forms. The cell has r²SCAN+rVV10's own lattice constants. The crystal's own narrow channels run straight through the slab, to its held back. For this record DFT relaxed all but the 60 held atoms of the slab's 168 (Si₄₆N₇₂H₅₀), in a periodic cell of 13.16 by 13.16 Å at 120° (1.50 nm²) that is 25 Å high. Any DFT that went into making the slab beforehand, as for its lattice constants, was done in our DFT code, another plane-wave PAW code.", "dft": "Plane-wave PAW DFT in VASP 6.6.1, with a cutoff of 500 eV, the Γ point alone, Gaussian smearing of 0.01 eV and a dipole correction. Each gas is one molecule in a box, at the same cutoff. The PAW datasets are VASP's B_GW, Cl_h, H_GW, N_GW_new and Si, whose projectors are applied in real space on slabs. Structures were converged on r²SCAN+rVV10's own forces, to 0.03 eV/Å unless a doubt says otherwise, by our optimiser, in which a learned potential only chooses the next point, or for some of this step's minima by a preconditioned L-BFGS on DFT's forces alone. Each energy is then a single point from a fresh start, with its total moment held at a whole number. Where a closed shell on a slab had orbitals that polarise easily, or a narrow gap, a start with opposed moments was tried too, and a triplet if that won, if the gap was narrow or, in r²SCAN+rVV10, if one atom had filled and empty levels close together. A molecule with a small gap was tried at other total moments. Other methods began from r²SCAN+rVV10's moments, and on a slab kept an open shell's total. The lowest state is given, and that search can miss a lower one. The values in HSE06-D3(BJ), rev-vdW-DF2 and RPBE are such single points on r²SCAN+rVV10's structures, and not those methods' own minima or saddles. RPBE has no dispersion term, so can put a state that dispersion binds, as it does a large adsorbed molecule, far too high. Short launches in RPBE start each run, seed its spins, and print the charges of r²SCAN+rVV10's orbitals, which they then hold still. Their energies and forces, of which VASP can warn, aren't used.", "search": "Paths were searched with the potential PET-MAD (PET-MAD-S 1.6, learned from r²SCAN without spin), with D3(BJ) added. From 24 choices of reacting atoms it relaxed 224 poses with the bonds half made, tried to climb from 33 of them to saddles, and drove the bonds from 20 other starts, and found 51 paths, repeats included. The choices were of these sorts: at an NH₂ bonded to one Si, with that group's own hydrogen; at an NH₂ bonded to one Si, with the proton brought to an NH₂ bonded to one Si; at an NH₂ bonded to one Si, with the proton brought to an NH bonded to two Si. A second learned potential made 187 further searches for saddles and relaxed 200 poses of the adsorbed gas. 8 of the lowest paths were then tried in DFT. Each saddle has a negative curvature in DFT, and was followed down on both sides. A lower path, or another reaction altogether, may exist. Any barrier between the gas and the path's start wasn't searched for in DFT. For the product, DFT also began from a like step's form, with this step's elements put in and relaxed on a learned potential.", "clusters": "A value “on a cluster” is the slab's in HSE06-D3(BJ), plus the named method's less HSE06-D3(BJ)'s on H6BCl3N2Si, which is cut from each structure around the reacting atoms, with H on its 2 cut bonds. A gas is its own cluster. Those runs are PySCF's, all-electron and scalar-relativistic (X2C), with density fitting and no counterpoise correction. The functionals are in x2c-TZVPPall with added diffuse functions, and the VV10 and rVV10 terms are evaluated on densities that were converged without them. CCSD(T) is on restricted Hartree–Fock orbitals in x2c-TZVPPall, with a frozen core, and without the empty natural orbitals that MP2 and HSE06 hardly fill. MP2 adds those orbitals and the step to x2c-QZVPPall with diffuse functions, without extrapolating. Whatever the cluster leaves out, such as most of a molecule's binding by dispersion, stays the hybrid's. As a test of the cut, the change from r²SCAN+rVV10 to HSE06-D3(BJ) in the barrier differs by 0.02 eV between cluster and slab, or 2% of that value. In six other cases, ωB97M-V's values on a cluster lay a mean 0.07 eV (6%) from its values on the whole slab in our DFT code, mostly binding more, and 0.19 eV (25%) for one adsorption.", "zero_point_terms": "They are harmonic, from the vibrations of 11 atoms at and around the reacting bonds, with all the others held. Each is for r²SCAN+rVV10's own states, and needn't suit a method whose value is between others. DFT's are from central differences of 0.03 Å, which soften the turning of an X–H, so that a free H₂'s or HF's reads up to about 200i cm⁻¹. "}, "known_errors": ["This sort of step missed our check against measurements. Against 4 measured apparent activation energies, of silanes with silica's OH and of water with Al–CH₃, with zero-point terms added, r²SCAN+rVV10 was off by 0.27 eV on average (31% of their mean size), and too low in 2. On the same structures the error was 0.26 eV (30%) in HSE06-D3(BJ), 0.28 eV (33%) in rev-vdW-DF2, 0.48 eV (56%) in RPBE. Of 5 differences over 0.3 eV between those cases, r²SCAN+rVV10 had the right sign in 3, and was off by 0.45 eV (55%) on average. One reference was measured in supercritical CO₂, and one is our slope through two measured rates. No barrier of a metal precursor, or on a nitride, was checked. As a rough test of energies, one molecule's ligand exchanges in r²SCAN+rVV10 released this share of a whole cycle's measured heat, which includes the film's condensation: 72% for Al₂O₃. These checks, and any counts of repeated searches, are from calculations in our DFT code, another code. On our DFT code's structures for 81 cases, VASP's barriers and energies differed from that code's by a mean 0.016 eV in r²SCAN+rVV10 (1.4% of their mean size), by 0.009 eV or less in HSE06-D3(BJ) and RPBE (under 1%), and by 0.031 eV in rev-vdW-DF2 (3%). In the 38 quickest of 64 cases that were repeated whole, r²SCAN+rVV10's values differed by a median 0.013 eV (1%). But three of those searches ended with another path or site, and had values up to fourfold, or 1.5 eV, apart.", "In 97 random steps of this kind, searched with one potential, a second search with twice the tries found a path more than 0.1 eV lower, or one with no barrier, in 16, where barriers averaged 0.9 eV. Three slower ones hadn't ended, and neither search can find a mechanism that wasn't among its routes.", "In our DFT code, a finer k-mesh moved barriers and reaction energies by under 0.01 eV on average (under 1%), and by 0.17 eV at most.", "Energies are electronic ones, extrapolated to no smearing, with no zero-point, thermal or entropy terms and no spin–orbit coupling. They hold for this slab and coverage, and the slab's size wasn't varied for this case."], "doubts": ["Some of these results are doubtful; see the notes after them."], "reacting_bonds": {"site_and_mechanism": "at an NH₂ bonded to one Si, with the proton brought to an NH₂ bonded to one Si (as the search began, since a pair that it drew together doesn't meet on the path)", "bonds_to_form": ["B169–N160"], "bonds_to_break": ["N160–H162", "B169–Cl171"], "pairs_that_the_search_drew_together": ["H162–Cl171", "H162–N163"]}, "outcome": "Two saddles were found on the path. The path's largest rise is from the adsorbed complex to the products apart.", "values": [{"quantity": "barrier", "definition": "The energy of saddle 1 less that of the adsorbed complex. It's the path's largest rise from a minimum to a later saddle. The path itself starts 0.15 eV above the latter, and no barrier between those two was calculated. In ωB97M-V on a cluster, another of the path's saddles or minima gives a larger value, which is the one given.", "eV": {"r²SCAN+rVV10": 0.96, "CCSD(T) on a cluster": 1.12, "HSE06-D3(BJ)": 1.04, "rev-vdW-DF2": 0.97, "RPBE": 0.91, "ωB97M-V on a cluster": 1.12}, "agreement": "The slab's 3 methods with dispersion span 0.08 eV, or 8% of r²SCAN+rVV10's value.", "zero_point_term_to_add_eV": {"r²SCAN+rVV10": -0.04}}, {"quantity": "saddle's energy from the gas", "definition": "The energy of saddle 1 less that of the reactants apart. It's negative where the saddle lies below the gas's level. In ωB97M-V on a cluster, another of the path's saddles or minima gives a larger value, which is the one given.", "eV": {"r²SCAN+rVV10": -0.81, "CCSD(T) on a cluster": -0.7, "HSE06-D3(BJ)": -0.82, "rev-vdW-DF2": -0.73, "RPBE": 0.2, "ωB97M-V on a cluster": -0.72}, "agreement": "The slab's 3 methods with dispersion agree on the sign, and span 0.09 eV, or 11% of r²SCAN+rVV10's value. RPBE, without dispersion, has the opposite sign to r²SCAN+rVV10.", "zero_point_term_to_add_eV": {"r²SCAN+rVV10": 0.06}}, {"quantity": "reverse barrier", "definition": "The energy of saddle 1 less that of the path's end. It's the largest such rise on the way back from the path's end. In ωB97M-V on a cluster, another of the path's saddles or minima gives a larger value, which is the one given.", "eV": {"r²SCAN+rVV10": 0.1, "CCSD(T) on a cluster": 0.25, "HSE06-D3(BJ)": 0.15, "rev-vdW-DF2": 0.15, "RPBE": 0.4, "ωB97M-V on a cluster": 0.24}, "agreement": "The slab's 3 methods with dispersion span 0.05 eV.", "zero_point_term_to_add_eV": {"r²SCAN+rVV10": 0.1}}, {"quantity": "largest rise", "definition": "Each method's own largest rise from one state to a later one, between the reactants and the products, among the states that it calculated. In r²SCAN+rVV10 it's from the adsorbed complex to the products apart.", "eV": {"r²SCAN+rVV10": 1.16, "CCSD(T) on a cluster": 1.12, "HSE06-D3(BJ)": 1.18, "rev-vdW-DF2": 1.11, "RPBE": 0.91, "ωB97M-V on a cluster": 1.13}, "agreement": "The slab's 3 methods with dispersion span 0.07 eV, or 6% of r²SCAN+rVV10's value.", "zero_point_term_to_add_eV": {"r²SCAN+rVV10": -0.19}}, {"quantity": "adsorption energy", "definition": "The energy of the adsorbed complex less that of the reactants apart. It's negative where the gas binds, before it reacts. Only places near the reacting sites were searched.", "eV": {"r²SCAN+rVV10": -1.78, "CCSD(T) on a cluster": -1.82, "HSE06-D3(BJ)": -1.86, "rev-vdW-DF2": -1.7, "RPBE": -0.71, "ωB97M-V on a cluster": -1.84}, "agreement": "The slab's 3 methods with dispersion agree on the sign, and span 0.16 eV, or 9% of r²SCAN+rVV10's value. RPBE, without dispersion, has the same sign as r²SCAN+rVV10.", "zero_point_term_to_add_eV": {"r²SCAN+rVV10": 0.1}}, {"quantity": "reaction energy", "definition": "The energy of the products apart less that of the reactants apart. It's negative where the step releases energy. The surface after was relaxed from this path's end, and may not be in its lowest form.", "eV": {"r²SCAN+rVV10": -0.62, "CCSD(T) on a cluster": -0.71, "HSE06-D3(BJ)": -0.68, "rev-vdW-DF2": -0.59, "RPBE": -0.26, "ωB97M-V on a cluster": -0.71}, "agreement": "The slab's 3 methods with dispersion agree on the sign, and span 0.09 eV, or 15% of r²SCAN+rVV10's value. RPBE, without dispersion, has the same sign as r²SCAN+rVV10.", "zero_point_term_to_add_eV": {"r²SCAN+rVV10": -0.1}}, {"quantity": "reaction energy to the lowest product found", "definition": "The same equation's energy, to the lowest product found, which DFT relaxed from a form that this or a like step had reached. This case's series take this value. Its route or site, before it relaxed: with the B also on one of the face's NH₂. In it N142 is bonded to H146, H148, B169 and Si89; N160 is bonded to H161, H162 and Si159; N163 is bonded to H165, H164 and Si159; N166 is bonded to H168, B169 and Si159; B169 is bonded to N166, N142, Cl172 and Cl171.", "eV": {"r²SCAN+rVV10": -1.12, "HSE06-D3(BJ)": -1.26, "rev-vdW-DF2": -1.09, "RPBE": -0.36}, "agreement": "The slab's 3 methods with dispersion agree on the sign, and span 0.17 eV, or 15% of r²SCAN+rVV10's value. RPBE, without dispersion, has the same sign as r²SCAN+rVV10."}, {"quantity": "reaction energy before anything leaves", "definition": "The energy of the path's end less that of the reactants apart.", "eV": {"r²SCAN+rVV10": -0.91, "CCSD(T) on a cluster": -0.96, "HSE06-D3(BJ)": -0.97, "rev-vdW-DF2": -0.87, "RPBE": -0.2, "ωB97M-V on a cluster": -0.95}, "agreement": "The slab's 3 methods with dispersion agree on the sign, and span 0.10 eV, or 11% of r²SCAN+rVV10's value. RPBE, without dispersion, has the same sign as r²SCAN+rVV10.", "zero_point_term_to_add_eV": {"r²SCAN+rVV10": -0.05}}, {"quantity": "desorption energy of what leaves", "definition": "The energy of the products apart less that of the path's end. It includes the surface's relaxation afterwards, and no barrier to it was searched for.", "eV": {"r²SCAN+rVV10": 0.29, "CCSD(T) on a cluster": 0.24, "HSE06-D3(BJ)": 0.29, "rev-vdW-DF2": 0.28, "RPBE": -0.05, "ωB97M-V on a cluster": 0.24}, "agreement": "The slab's 3 methods with dispersion agree on the sign, and span 0.01 eV, or 3% of r²SCAN+rVV10's value. RPBE, without dispersion, has the opposite sign to r²SCAN+rVV10.", "zero_point_term_to_add_eV": {"r²SCAN+rVV10": -0.05}}], "rate_constants": {"about": "log₁₀ of rates in s⁻¹ over one saddle at one site, by harmonic transition-state theory. Each takes its method's energies, and r²SCAN+rVV10's quantum vibrations of the atoms that the zero-point terms cover, with those under 50 cm⁻¹ raised to that. The spread is that of the methods with dispersion. It isn't the whole error, since tunnelling, other paths, anharmonic motion and the other atoms' entropy are left out. None is given where a barrier is too low for the theory, or from a molecule that the method binds by under 3kT. They haven't been checked against measurements, and aren't rates of growth or etching.", "tables": [{"of": "From the adsorbed complex over saddle 1. The molecule can desorb instead, so this doesn't rank gases by how readily they react. In ωB97M-V on a cluster another saddle or minimum gives a larger rise, so there the step is probably slower. The products lie above this saddle, so the whole step can be far slower.", "rates": [{"celsius": 100, "log10_per_second": {"r²SCAN+rVV10": 0.5, "CCSD(T) on a cluster": -1.5, "HSE06-D3(BJ)": -0.5, "rev-vdW-DF2": 0.4, "RPBE": 1.2, "ωB97M-V on a cluster": -0.8}, "spread_in_decades": 2.0}, {"celsius": 200, "log10_per_second": {"r²SCAN+rVV10": 3.2, "CCSD(T) on a cluster": 1.6, "HSE06-D3(BJ)": 2.4, "rev-vdW-DF2": 3.1, "RPBE": 3.8, "ωB97M-V on a cluster": 2.2}, "spread_in_decades": 1.6}, {"celsius": 300, "log10_per_second": {"r²SCAN+rVV10": 5.0, "CCSD(T) on a cluster": 3.6, "HSE06-D3(BJ)": 4.3, "rev-vdW-DF2": 4.9, "RPBE": 5.4, "ωB97M-V on a cluster": 4.1}, "spread_in_decades": 1.4}, {"celsius": 400, "log10_per_second": {"r²SCAN+rVV10": 6.2, "CCSD(T) on a cluster": 5.1, "HSE06-D3(BJ)": 5.6, "rev-vdW-DF2": 6.1, "RPBE": 6.6, "ωB97M-V on a cluster": 5.5}, "spread_in_decades": 1.1}]}, {"of": "Backwards from the path's end over saddle 1. The molecule can desorb instead, so this doesn't rank gases by how readily they react. In ωB97M-V on a cluster another saddle or minimum gives a larger rise, so there the step is probably slower.", "rates": [{"celsius": 100, "log10_per_second": {"r²SCAN+rVV10": 8.8, "CCSD(T) on a cluster": 6.7, "HSE06-D3(BJ)": 8.1, "rev-vdW-DF2": 8.2, "RPBE": null, "ωB97M-V on a cluster": 7.8}, "spread_in_decades": 2.1}, {"celsius": 200, "log10_per_second": {"r²SCAN+rVV10": 9.3, "CCSD(T) on a cluster": 7.7, "HSE06-D3(BJ)": 8.8, "rev-vdW-DF2": 8.8, "RPBE": null, "ωB97M-V on a cluster": 8.5}, "spread_in_decades": 1.6}, {"celsius": 300, "log10_per_second": {"r²SCAN+rVV10": 9.7, "CCSD(T) on a cluster": 8.3, "HSE06-D3(BJ)": 9.2, "rev-vdW-DF2": 9.2, "RPBE": null, "ωB97M-V on a cluster": 9.0}, "spread_in_decades": 1.4}, {"celsius": 400, "log10_per_second": {"r²SCAN+rVV10": 9.9, "CCSD(T) on a cluster": 8.7, "HSE06-D3(BJ)": 9.5, "rev-vdW-DF2": 9.5, "RPBE": null, "ωB97M-V on a cluster": 9.3}, "spread_in_decades": 1.2}]}]}, "notes": ["HSE06-D3(BJ)'s exact exchange is on VASP's coarser grid (PRECFOCK = Fast). "], "states": {"about": "All of these are r²SCAN+rVV10's, unless a key names another method. An atom's number is its place in the cell, and a bonded neighbour is any atom within about 1.3 times the sum of the covalent radii, which at a saddle can be a mere contact. Energies count from the surface before the step, with any arriving gas far away. An imaginary wavenumber is from DFT's curvature along a direction that the optimiser's model gave, so its size is roughly a lower limit. Stiff vibrations are the harmonic ones above 1300 cm⁻¹, of the atoms around the reacting bonds alone. A slab's gap and edges are those of the whole thin slab at its k-points, surface states and underside included, so they aren't the material's own. Where a molecule has no bound empty level, its LUMO is a state of its box. The dipole is the whole cell's, and is positive where its positive end is on top. Bader's charges are from VASP's smooth valence density, in basins that critic2 found, and in tests lay up to 0.23 e from those of our DFT code (about 6% of Si's, and 10% of H's). ", "in_order": [{"state": "the surface before the step", "is": "a minimum", "lengths_Å": {"N160–H162": 1.01, "H162–N163": 2.89}, "stiff_vibrations_per_cm": [1570, 1577, 3510, 3513, 3598, 3600], "bonded_neighbours_Å": {"N160": "H162 1.01, H161 1.01, Si159 1.73", "H162": "N160 1.01", "N163": "H165 1.01, H164 1.01, Si159 1.72"}, "bader_charges_e": {"N160": -1.64, "H162": 0.43, "N163": -1.67}, "gap_eV": {"r²SCAN+rVV10": 3.64, "HSE06-D3(BJ)": 4.11}, "band_edges_from_the_vacuum_eV": {"r²SCAN+rVV10": {"highest_filled": -4.33, "lowest_empty": -0.69}, "HSE06-D3(BJ)": {"highest_filled": -4.95, "lowest_empty": -0.84}}, "dipole_e_Å": 0.68}, {"state": "the arriving gas", "is": "a molecule of BCl₃", "lengths_Å": {"B169–Cl171": 1.74}, "bonded_neighbours_Å": {"B169": "Cl170 1.74, Cl171 1.74, Cl172 1.74", "Cl171": "B169 1.74"}, "bader_charges_e": {"B169": 2.09, "Cl171": -0.7}, "homo_lumo_gap_eV": {"r²SCAN+rVV10": 5.67, "HSE06-D3(BJ)": 6.54}}, {"state": "the adsorbed complex", "is": "a minimum off the path, the lowest that was found with the gas whole, which may lie at another site", "energy_eV": -1.78, "lengths_Å": {"B169–Cl171": 1.88, "B169–N163": 1.58, "B169–H164": 2.1}, "stiff_vibrations_per_cm": [1590, 1593, 3197, 3238, 3343, 3581], "bonded_neighbours_Å": {"N163": "H165 1.03, H164 1.03, B169 1.58, Si159 1.88", "H164": "N163 1.03", "B169": "N163 1.58, Cl170 1.83, Cl172 1.86, Cl171 1.88", "Cl171": "B169 1.88"}, "bader_charges_e": {"N163": -1.74, "H164": 0.49, "B169": 2.08, "Cl171": -0.73, "sum over the atoms from the gas": -0.09}, "gap_eV": {"r²SCAN+rVV10": 4.19, "HSE06-D3(BJ)": 4.79}, "dipole_e_Å": -0.32, "other_bonds_since_the_reactants": "N163–B169 formed"}, {"state": "the path's start", "is": "a minimum", "energy_eV": -1.63, "lengths_Å": {"B169–N160": 1.56, "N160–H162": 1.05, "B169–Cl171": 1.9, "H162–Cl171": 2.75, "H162–N163": 2.67}}, {"state": "saddle 1", "is": "a saddle", "energy_eV": -0.81, "lengths_Å": {"B169–N160": 1.49, "N160–H162": 1.05, "B169–Cl171": 3.04, "H162–Cl171": 2.19, "H162–N163": 2.66}, "angles_deg": {"H162–N160–B169": 102, "Cl171–B169–N160": 74}, "stiff_vibrations_per_cm": [1305, 1574, 1593, 3022, 3044, 3363, 3579], "bonded_neighbours_Å": {"N160": "H161 1.04, H162 1.05, B169 1.49, Si159 1.86", "H162": "N160 1.05", "N163": "H164 1.01, H165 1.02, Si159 1.69", "B169": "N160 1.49, Cl172 1.73, Cl170 1.74", "Cl171": "none"}, "bader_charges_e": {"N160": -1.86, "H162": 0.53, "N163": -1.71, "B169": 2.15, "Cl171": -0.78}, "gap_eV": {"r²SCAN+rVV10": 3.02, "HSE06-D3(BJ)": 3.81}, "dipole_e_Å": 0.08}, {"state": "intermediate 1", "is": "a minimum", "energy_eV": -0.92, "lengths_Å": {"B169–N160": 1.47, "N160–H162": 1.08, "B169–Cl171": 3.71, "H162–Cl171": 1.99, "H162–N163": 2.72}}, {"state": "saddle 2", "is": "a saddle", "energy_eV": -0.83, "lengths_Å": {"B169–N160": 1.44, "N160–H162": 1.34, "B169–Cl171": 3.44, "H162–Cl171": 1.53, "H162–N163": 2.77}, "angles_deg": {"H162–N160–B169": 103, "Cl171–B169–N160": 55}, "imaginary_wavenumber_per_cm": 435, "stiff_vibrations_per_cm": [1334, 1585, 3240, 3457, 3583], "bonded_neighbours_Å": {"N160": "H161 1.03, H162 1.34, B169 1.44, Si159 1.83", "H162": "N160 1.34, Cl171 1.53", "N163": "H164 1.01, H165 1.02, Si159 1.69", "B169": "N160 1.44, Cl172 1.75, Cl170 1.75", "Cl171": "H162 1.53"}, "bader_charges_e": {"N160": -1.88, "H162": 0.45, "N163": -1.7, "B169": 2.14, "Cl171": -0.62}, "gap_eV": {"r²SCAN+rVV10": 3.28, "HSE06-D3(BJ)": 4.1}, "dipole_e_Å": 0.0}, {"state": "the path's end", "is": "a minimum", "energy_eV": -0.91, "lengths_Å": {"B169–N160": 1.4, "N160–H162": 1.98, "B169–Cl171": 3.52, "H162–Cl171": 1.31, "H162–N163": 2.78}, "stiff_vibrations_per_cm": [1364, 1589, 2468, 3339, 3445, 3576], "bonded_neighbours_Å": {"N160": "H161 1.02, B169 1.40, Si159 1.79", "H162": "Cl171 1.31", "N163": "H164 1.01, H165 1.02, Si159 1.70", "B169": "N160 1.40, Cl172 1.77, Cl170 1.77", "Cl171": "H162 1.31"}, "bader_charges_e": {"N160": -1.96, "H162": 0.36, "N163": -1.7, "B169": 2.13, "Cl171": -0.4}, "gap_eV": {"r²SCAN+rVV10": 3.96, "HSE06-D3(BJ)": 4.51}, "dipole_e_Å": -0.06}, {"state": "the surface after the step", "is": "a minimum", "lengths_Å": {"B169–N160": 1.38}, "stiff_vibrations_per_cm": [1401, 1572, 3433, 3532, 3625], "bonded_neighbours_Å": {"N160": "H161 1.02, B169 1.38, Si159 1.76", "N163": "H165 1.01, H164 1.01, Si159 1.71", "B169": "N160 1.38, Cl172 1.77, Cl170 1.79"}, "bader_charges_e": {"N160": -1.97, "N163": -1.67, "B169": 2.13}, "gap_eV": {"r²SCAN+rVV10": 3.88, "HSE06-D3(BJ)": 4.4}, "band_edges_from_the_vacuum_eV": {"r²SCAN+rVV10": {"highest_filled": -5.01, "lowest_empty": -1.13}, "HSE06-D3(BJ)": {"highest_filled": -5.62, "lowest_empty": -1.22}}, "dipole_e_Å": 0.12}, {"state": "the leaving gas", "is": "a molecule of HCl", "lengths_Å": {"H162–Cl171": 1.28}, "stiff_vibrations_per_cm": [2973], "bonded_neighbours_Å": {"H162": "Cl171 1.28", "Cl171": "H162 1.28"}, "bader_charges_e": {"H162": 0.3, "Cl171": -0.3}, "homo_lumo_gap_eV": {"r²SCAN+rVV10": 7.79, "HSE06-D3(BJ)": 8.31}}]}, "structures": {"about": "Positions in Å of the reacting groups and the atoms that hold them, with the vacuum along +z. The slab is periodic in its plane, so two bonded atoms may be printed a cell apart. The minima and saddles are r²SCAN+rVV10's.", "the path's start": "Si159 2.46 9.29 16.02; N160 2.31 11.10 16.14; H161 1.52 11.37 15.55; H162 3.16 11.48 15.64; N163 4.14 9.06 16.22; H164 4.52 8.14 16.05; H165 4.57 9.48 17.04; B169 2.17 11.88 17.48; Cl170 0.49 11.61 18.18; Cl171 2.38 13.72 17.03; Cl172 3.51 11.36 18.64", "saddle 1": "Si159 2.43 9.36 15.98; N160 1.70 11.05 16.29; H161 0.97 11.31 15.60; H162 2.42 11.79 16.13; N163 4.05 9.70 16.33; H164 4.72 8.94 16.32; H165 4.44 10.55 15.93; B169 1.21 11.38 17.66; Cl170 -0.49 11.65 17.89; Cl171 2.39 13.95 16.54; Cl172 2.29 11.27 19.02", "saddle 2": "Si159 2.29 9.29 16.03; N160 1.16 10.68 16.43; H161 0.66 11.02 15.60; H162 1.84 11.80 16.72; N163 3.81 9.87 16.51; H164 4.57 9.20 16.50; H165 4.13 10.78 16.18; B169 0.25 10.57 17.54; Cl170 -1.46 10.88 17.30; Cl171 2.39 13.21 16.96; Cl172 0.84 10.20 19.14", "the path's end": "Si159 2.19 9.24 16.05; N160 0.96 10.48 16.43; H161 0.54 10.95 15.62; H162 2.00 12.07 16.98; N163 3.68 9.90 16.57; H164 4.44 9.24 16.68; H165 4.02 10.75 16.14; B169 0.18 10.61 17.59; Cl170 -1.33 11.54 17.55; Cl171 2.42 13.30 17.18; Cl172 0.67 9.92 19.13"}, "notes_on_the_results": {"doubts": ["This path's product lies 0.5 eV above the lowest that was found in r²SCAN+rVV10, so the rise to it is this path's alone, and the step's may be far lower."]}, "run_times": ["search for the lowest product with the learned potential PET-MAD and D3(BJ), 5 runs (164 to 172 atoms): 487 to 593 s each on 16 vCPUs (AMD EPYC, Intel Xeon).", "first guesses at the step's saddles with the learned potential PET-MAD and D3(BJ), 5 runs (164 to 172 atoms): 473 to 1,138 s each on 16 vCPUs (AMD EPYC, Intel Xeon).", "relaxations with a learned potential, and not DFT, 6 runs (162 to 172 atoms): 24 to 42 s each on one shared H100.", "checks of the proposed structures with the learned potential PET-MAD and D3(BJ), 6 runs (164 to 172 atoms): 46 to 512 s each on 8 vCPUs (AMD EPYC, Intel Xeon).", "search for the step's paths with the learned potential PET-MAD and D3(BJ) (172 atoms): 7,527 s on 16 vCPUs (AMD EPYC).", "searches for saddles and their ends with a learned potential, and not DFT, 3 runs (172 atoms): 51 to 382 s each on one shared H100.", "single points of a molecule or a capped cluster in HSE06-D3(BJ), ωB97M-V, r²SCAN+rVV10, in a triple-zeta basis, in PySCF, 8 runs (2 to 13 atoms): 15 to 184 s each on 8 vCPUs (AMD EPYC, Intel Xeon).", "CCSD(T) of a molecule or a capped cluster in a triple-zeta basis, with MP2 in a quadruple-zeta one, in PySCF, 4 runs (2 to 11 atoms): 11 to 158 s each on 8 vCPUs (AMD EPYC, Intel Xeon).", "CCSD(T) of a molecule or a capped cluster in a triple-zeta basis, with MP2 in a quadruple-zeta one, in PySCF, 4 runs (13 atoms): 178 to 222 s each on 16 vCPUs (AMD EPYC, Intel Xeon)."]}